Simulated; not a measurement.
{"formula": "Ca2MnO4", "space_group": "Cmce", "property": "altermagnetism and spin splitting", "method": {"name": "r²SCAN+U (U = 1.7 eV on Mn)", "program": "dft", "known_error": "Its classing of a given order agreed with a second analysis for all 137 antiferromagnets in our tests, and r²SCAN overstated the largest splitting by 40% in the one metal that we set against photoemission (Yang et al., arXiv:2405.12575)."}, "notes": ["These values belong to the calculated collinear order, which may well not be the real one, and another order would have others.", "In the calculated order, spins are opposed in all of the Mn–Mn pairs at 3.66 Å and in none at 5.17 Å. The real crystal's pattern can be another.", "The remaining notes are on the crystal's structure and ground state.", "In our tests on oxides, the gap in r²SCAN with a U missed measured ones by 0.5 eV on average, and was about as often too wide as too narrow.", "r²SCAN+U can choose the wrong magnetic order, or give one to a crystal that really has none."], "values": {"is_altermagnet": true, "largest_spin_moment_within_a_sphere_μB": 2.49, "wave_type": "d", "mean_splitting_in_the_top_1_eV_of_filled_states_eV": 0.028, "mean_splitting_in_the_bottom_1_eV_of_empty_states_eV": 0.02, "largest_splitting_in_those_filled_states_eV": 0.209, "is_clearly_below_other_sorts_of_order": false, "best_other_order_less_best_altermagnet_meV_per_magnetic_atom": null}, "measured": ["Measured on Ca2MnO4 (K2NiF4 type): ordered moment 2 μB (for Mn, neutron diffraction)."], "structure": {"cell": {"a": 12.068, "b": 5.169, "c": 5.169}, "sites": [["Ca", "8d", 0.3514, 0, 0], ["Mn", "4a", 0, 0, 0], ["O", "8d", 0.161, 0, 0], ["O", "8f", 0, 0.2053, 0.2947]], "relaxed_in": "r²SCAN+U (U = 1.7 eV on Mn)", "starting_structure": "a calculated one from the Open Quantum Materials Database"}, "ground_state": {"method": "r²SCAN+U", "program": "dft", "energy_above_hull_meV_per_atom": 0, "magnetic_order": "antiferromagnetic"}, "notes_on_the_results": {"notes": ["It is an altermagnet, of d-wave type. No translation or inversion takes one spin's atoms to the other's, but a twofold rotation does. So the two spins' bands are split, with a sign that changes across two surfaces through Γ. Of the orders that were searched, the best that isn't an altermagnet came out no higher than it. That compares the best order of each sort on the structure and k-points of the search's rougher runs, and so leaves out what each gains by relaxing. The two oppose about the same shares of the near pairs of spins, so a list of orders by those shares may show them as one. An order that alternates from cell to cell is no altermagnet. For each of the 5 distinct ways to double the cell, the one that is most like this order was also run, with no atom moved from this order's own relaxed structure. The lowest of those, which alternates across the (100) planes, lies within 0.5 meV per Mn of it, which is too close to rank.", "The splittings leave out spin–orbit coupling, and are between each band and the same band of the other spin at its k-point. A mean splitting is over a mesh of 1,009 k-points that is skewed to keep off the planes where symmetry allows no splitting. The largest splitting found in the top 1 eV of the filled states is 0.21 eV, between −0.51 and −0.30 eV from the valence top, at a point near k = (0.94, 0.33, 0.16). Bands are paired in order of energy, which understates a splitting where they cross. Here k is in the reciprocal axes of the conventional cell."]}, "run_times": {"this_property": ["r²SCAN+U single point with band energies (14 atoms, 216 k-points, bands at 504 k-points, spin-polarised): 37 s on 16 vCPUs (Intel Xeon).", "r²SCAN+U single point, 6 runs (spin-polarised): from 13 s (14 atoms, 192 k-points) to 30 s (28 atoms, 96 k-points) on 16 vCPUs (AMD EPYC), summing to 2.0 min.", "Together these used 42 vCPU-minutes."]}}